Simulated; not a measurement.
{"formula": "Zr2TiNiIr2Al3", "space_group": "Amm2", "property": "plasma frequency and Fermi velocity", "method": {"name": "r²SCAN", "program": "The DFT code and BoltzTraP2 26.3.1", "known_error": "In our tests on 28 metals, its plasma frequencies missed the measured ones by 13% in the median and were mostly too high, most of all in the magnets Fe and FeSn, at 1.7 and 2.6 times the measured."}, "notes": ["BoltzTraP2 interpolated the bands from 600 irreducible k-points. The sums over the Fermi surface are at 300 K, without spin–orbit coupling. The plasma frequency is Drude's, unscreened. All electrons are taken to have one mean free path λ, which isn't calculated. Correlations that make electrons heavier are left out."], "values": {"plasma_frequency_eV": 1.81, "rms_fermi_velocity_1e5_m_per_s": 2.47, "resistivity_times_mean_free_path_1e-16_ohm_m2": 41.9, "lowest_plasma_frequency_eV": 0.9, "highest_plasma_frequency_eV": 2.72, "resistivity_times_mean_free_path_along_best_axis_1e-16_ohm_m2": 20.7, "resistivity_times_mean_free_path_along_worst_axis_1e-16_ohm_m2": 115}, "structure": {"cell": {"a": 3.223, "b": 12.433, "c": 7.244}, "sites": [["Zr", "4d", 0, 0.1991, 0], ["Ti", "2a", 0, 0, 0.4065], ["Ni", "2a", 0, 0, 0.8034], ["Ir", "4e", 0.5, 0.1608, 0.3059], ["Al", "2b", 0.5, 0, 0.0618], ["Al", "4e", 0.5, 0.1234, 0.67]], "relaxed_in": "r²SCAN", "starting_structure": "a calculated one from the Open Quantum Materials Database"}, "ground_state": {"method": "r²SCAN", "program": "dft", "energy_above_hull_meV_per_atom": 54, "magnetic_order": "none"}, "notes_on_the_results": {"notes": ["The plasma frequency is 2.72 eV along a, 1.27 along b and 0.90 along c, with a root mean square of 1.81. On their own k-mesh, these sums have 0.33 states per eV and atom at the Fermi level.", "The resistivity times λ is 20.7 × 10⁻¹⁶ Ω m² along a, 68.0 along b and 115 along c, with a harmonic mean of 41.9."]}, "run_times": {"this_property": ["r²SCAN single point with band energies (9 atoms, 288 k-points, bands at 96 k-points): 30 s on 4 vCPUs (AMD EPYC).", "r²SCAN single point with band energies, 4 runs (9 atoms, 288 k-points): from 11 s (bands at 240 k-points) to 22 s (bands at 600 k-points) on 16 vCPUs (AMD EPYC), summing to 66 s.", "BoltzTraP2, band interpolation and Boltzmann transport, 3 runs (9 atoms, 5 bands): from 3 s (96 irreducible k-points) to 5 s (600 irreducible k-points) on 4 vCPUs (AMD EPYC), summing to 12 s.", "Together these used 20 vCPU-minutes."]}}